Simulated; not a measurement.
{"molecule": "ZnHEt", "what": "How ethylhydridozinc ionises, takes up an electron and breaks into ions, in the gas", "formula": "C2H6Zn", "ligands": {"Et": "ethyl"}, "about": "Each species is calculated as one molecule in vacuum, in its lowest form found. Molecules are chosen to fill series, and some have never been made.", "series": ["The ions of MHEt, in the gas", "The ions of ZnEtX, in the gas", "The ions of ZnHX, in the gas", "The ions of ZnH₂₋ₙEtₙ, in the gas", "Ions by the loss of H from MHEt, in the gas", "Ions by the loss of X from ZnEtX, in the gas", "Ions by the loss of H from ZnHX, in the gas", "Ions by the loss of Et from MHEt, in the gas", "Ions by the loss of Et from ZnEtX, in the gas", "Ions by the loss of X from ZnHX, in the gas"], "method": {"program": "PySCF 2.15.1, with density fitting. Our own code converges most of its orbitals, by direct minimisation, moves the atoms, and does some of its sums in a faster order.", "structures": "Relaxed in ωB97X-D3(BJ) and def2-TZVP (def2-SVP on C and H past 12 atoms), with core potentials beyond Kr, and with diffuse s and p functions for an anion. Differences of its forces gave the harmonic vibrations. Hirshfeld's charges and spins rest on spherical, spin-restricted Hartree–Fock atoms in their ground configurations, with fractional fillings.", "search": "A neutral's shapes, conformers and spins were searched with the learned potential OrbMol-v2, and then with DFT. Each ion was relaxed in its likely spins, first in def2-SVP, from the neutral's structure, from forms that the potential proposed and, with up to 8 atoms, from stretched and bent ones. It's the lowest form that any start reached, even if its bonds changed. Other isomers weren't searched for, and may lie lower.", "energies": "Differences of single points on those structures, with all electrons and scalar relativity (X2C), in x2c-TZVPPall with diffuse s, p and d functions (on H, x2c-TZVPall with a diffuse s). Each electronic state is the lowest found in ωB97X-D3(BJ), and the other methods start from it. Open shells are unrestricted, and so is a singlet where that was found to lower it. The main method is ωB97M-V, whose VV10 term is added after convergence, and B2GP-PLYP is a double hybrid. Each species has the spin that is lowest in ωB97M-V, unless all three other functionals put another lower. PBE0, and r²SCAN more so, tend to spread a hole or an extra electron too widely, which makes such ions too stable. An anion counts only if it holds its electron, in ωB97M-V and at its own structure, since the energy of one that doesn't depends on the basis.", "CCSD(T)": "On BHandHLYP's determinant of the same state, in x2c-QZVPPall with diffuse s to f functions (on H, x2c-TZVPPall with diffuse s and p). The empty orbitals are cut to the natural ones with fillings over about 10⁻⁴, and MP2 adds the rest. The valence is correlated, with the outer core of groups 1 to 12 and the filled d shell of groups 13 and 14. It isn't extrapolated to a complete basis.", "shared_terms": "Every method's value includes the same spin–orbit shift, from two-component X2C with Boettger's screening, in a split-valence basis, with 30% exact and 70% non-collinear Slater exchange, whose spin part is scaled where a transition metal's spin would otherwise change. In tests that scaling itself lowered a state by up to 0.14 eV (2% of an ionisation energy), and which states had it isn't recorded. The shift can also miss much of a degenerate level's lowering, which matters most in small radicals of heavy metals. Adiabatic values and thresholds are for 0 K, with the same unscaled zero-point energies. Vertical ones have none. An affinity is positive where the anion lies below the neutral.", "neutrals_whose_search_was_refined_in_PBE0-D3(BJ)_in_dft": ["ZnHEt", "ZnEt", "ZnH", "C2H5"]}, "checks_against_measurements": ["On 58 measured vertical ionisation energies of main-group molecules (all closed-shell, and mostly halides, hydrides and organics), ωB97M-V is off by a mean of 0.14 eV (1.3%), which passes the limit of 3% that was set beforehand, as do its trends. It had no case like this one, so this counts as unchecked.", "On 34 measured adiabatic ionisation energies of main-group molecules (mostly small hydrides, halides and alkyls, and none of Ga, In, Sn or Zn), ωB97M-V is off by a mean of 0.16 eV (1.6%), which passes the limit of 3% that was set beforehand, as do its trends. It had no case like this one, so this counts as unchecked.", "On 16 measured thresholds of dissociative ionisation (of halomethanes, three hydrides and three carbonyls), ωB97M-V is off by a mean of 0.25 eV (2.1%), which passes the limit of 3% that was set beforehand, as do its trends. It had no case like this one, so this counts as unchecked.", "Vertical affinities and the other thresholds have no check of their own."], "check_of_the_search": "120 of these molecules, of up to 25 atoms, were drawn at random and calculated again from other starts, with twice the search. Of 63 main-group ones, 59 kept their ionisation energies and adiabatic affinity within 0.05 eV (about 0.5% of an ionisation energy), and in 1 a value changed by over 0.2 eV or only one search found the ion. Of 57 with a transition metal, 54 kept their ionisation energies and adiabatic affinity within 0.05 eV (about 0.5% of an ionisation energy), and in none a value changed by over 0.2 eV or only one search found the ion.", "check_in_a_second_code": "Psi4 1.11 repeated ωB97M-V's single points for 56 small molecules drawn at random, from its own first guess and with no search for the electronic state. Of 99 adiabatic ionisation energies and affinities, 88 agree within 0.02 eV (about 0.2% of an ionisation energy, or 1% of an affinity), and 9 differ by over 0.1 eV. In 8 of those Psi4's total energies are the higher, as they would be if it stopped in a higher state. The median difference is 0.3 meV. ", "ionisation": {"vertical_ionisation_energy": {"eV": {"ωB97M-V": 9.42, "PBE0-D3(BJ)": 9.22, "r²SCAN-D4": 9.14, "B2GP-PLYP-D3(BJ)": 9.38, "CCSD(T)": 9.45}, "agreement": "They agree on its sign, and span 0.31 eV (3% of ωB97M-V's).", "of_which_eV": {"spin–orbit": 0.0}}, "adiabatic_ionisation_energy": {"eV": {"ωB97M-V": 8.78, "PBE0-D3(BJ)": 8.65, "r²SCAN-D4": 8.6, "B2GP-PLYP-D3(BJ)": 8.77, "CCSD(T)": 8.86}, "agreement": "They agree on its sign, and span 0.26 eV (3% of ωB97M-V's).", "of_which_eV": {"zero-point": -0.09, "spin–orbit": 0.0}}, "the_ion's_relaxation_from_the_neutral's_structure_in_ωB97M-V_eV": -0.55, "the_orbital_that_is_emptied_in_ωB97M-V": {"percent_on": {"C 2p": 58, "H 1s": 33, "beyond the free atoms' filled and partly filled shells": 4}, "rms_radius_Å": 1.9, "without_that_electron_it_is_a": "doublet"}}, "attachment": {"notes": ["At the neutral's structure, ZnHEt⁻ isn't bound in these calculations, so no vertical affinity is given.", "No form of ZnHEt⁻ was found that holds its electron and lies less than 1 eV above ZnHEt, in ωB97X-D3(BJ) and without zero-point energy."]}, "breaking": {"a_threshold_is": "The least energy that an electron has to bring, for two parts at rest in their lowest forms. An ion can appear later than that, since no barrier or rate of breaking is calculated, and attachment happens only at the molecule's resonances, which aren't calculated either. A negative threshold means that the step gives out energy. To break a bond into neutrals or an ion pair, an electron usually has to excite the molecule first, which can take several eV more than the energy given. Only the breaks that are listed were calculated, and another, such as one within a ligand or the loss of H2 or HX, may need less.", "breaks": [{"parts": [{"species": "ZnEt", "name": "ethylzinc", "spins": {"ZnEt": "doublet", "ZnEt⁺": "singlet", "ZnEt⁻": "singlet"}, "in_ωB97M-V_eV": {"adiabatic ionisation energy": 6.98, "adiabatic electron affinity": 0.78}}, {"species": "H", "name": "hydrogen atom", "spins": {"H": "doublet", "H⁺": "singlet", "H⁻": "singlet"}, "in_ωB97M-V_eV": {"adiabatic ionisation energy": 13.45, "adiabatic electron affinity": 0.76}}], "thresholds": [{"bond dissociation energy at 0 K": "ZnHEt → ZnEt + H", "eV": {"ωB97M-V": 3.34, "PBE0-D3(BJ)": 3.15, "r²SCAN-D4": 3.22, "B2GP-PLYP-D3(BJ)": 3.21, "CCSD(T)": 3.34}, "agreement": "They agree on its sign, and span 0.19 eV (6% of ωB97M-V's).", "of_which_eV": {"zero-point": -0.2, "spin–orbit": 0.0}}, {"dissociative ionisation": "e⁻ + ZnHEt → ZnEt⁺ + H + 2 e⁻", "eV": {"ωB97M-V": 10.32, "PBE0-D3(BJ)": 10.14, "r²SCAN-D4": 10.31, "B2GP-PLYP-D3(BJ)": 10.14, "CCSD(T)": 10.3}, "agreement": "They agree on its sign, and span 0.18 eV (2% of ωB97M-V's).", "of_which_eV": {"zero-point": -0.17, "spin–orbit": 0.0}, "dissociation_energy_of_ZnHEt⁺_into_these_in_ωB97M-V_eV": 1.53}, {"dissociative ionisation": "e⁻ + ZnHEt → ZnEt + H⁺ + 2 e⁻", "eV": {"ωB97M-V": 16.79, "PBE0-D3(BJ)": 16.79, "r²SCAN-D4": 16.83, "B2GP-PLYP-D3(BJ)": 16.78, "CCSD(T)": 16.94}, "agreement": "They agree on its sign, and span 0.16 eV (1% of ωB97M-V's).", "of_which_eV": {"zero-point": -0.2, "spin–orbit": 0.0}, "dissociation_energy_of_ZnHEt⁺_into_these_in_ωB97M-V_eV": 8.01}, {"dissociative attachment": "e⁻ + ZnHEt → ZnEt⁻ + H", "eV": {"ωB97M-V": 2.56, "PBE0-D3(BJ)": 2.45, "r²SCAN-D4": 2.54, "B2GP-PLYP-D3(BJ)": 2.48, "CCSD(T)": 2.52}, "agreement": "They agree on its sign, and span 0.11 eV (4% of ωB97M-V's).", "of_which_eV": {"zero-point": -0.25, "spin–orbit": 0.0}}, {"dissociative attachment": "e⁻ + ZnHEt → ZnEt + H⁻", "eV": {"ωB97M-V": 2.58, "PBE0-D3(BJ)": 2.57, "r²SCAN-D4": 2.54, "B2GP-PLYP-D3(BJ)": 2.7, "CCSD(T)": 2.62}, "agreement": "They agree on its sign, and span 0.16 eV (6% of ωB97M-V's).", "of_which_eV": {"zero-point": -0.2, "spin–orbit": 0.0}}, {"ion pair": "e⁻ + ZnHEt → ZnEt⁺ + H⁻ + e⁻", "eV": {"ωB97M-V": 9.56, "PBE0-D3(BJ)": 9.55, "r²SCAN-D4": 9.64, "B2GP-PLYP-D3(BJ)": 9.63, "CCSD(T)": 9.58}, "agreement": "They agree on its sign, and span 0.09 eV (1% of ωB97M-V's).", "of_which_eV": {"zero-point": -0.17, "spin–orbit": 0.0}}]}, {"parts": [{"species": "ZnH", "name": "zinc monohydride", "spins": {"ZnH": "doublet", "ZnH⁺": "singlet", "ZnH⁻": "singlet"}, "in_ωB97M-V_eV": {"adiabatic ionisation energy": 7.82, "adiabatic electron affinity": 0.82}}, {"species": "C2H5", "name": "ethyl radical", "spins": {"C2H5": "doublet", "C2H5⁺": "singlet", "C2H5⁻": "singlet"}, "in_ωB97M-V_eV": {"adiabatic ionisation energy": 7.99, "adiabatic electron affinity": -0.24}}], "thresholds": [{"bond dissociation energy at 0 K": "ZnHEt → ZnH + C2H5", "eV": {"ωB97M-V": 2.86, "PBE0-D3(BJ)": 2.71, "r²SCAN-D4": 2.61, "B2GP-PLYP-D3(BJ)": 2.81, "CCSD(T)": 3.01}, "agreement": "They agree on its sign, and span 0.40 eV (14% of ωB97M-V's).", "of_which_eV": {"zero-point": -0.21, "spin–orbit": 0.0}}, {"dissociative ionisation": "e⁻ + ZnHEt → ZnH⁺ + C2H5 + 2 e⁻", "eV": {"ωB97M-V": 10.68, "PBE0-D3(BJ)": 10.64, "r²SCAN-D4": 10.72, "B2GP-PLYP-D3(BJ)": 10.68, "CCSD(T)": 10.82}, "agreement": "They agree on its sign, and span 0.18 eV (2% of ωB97M-V's).", "of_which_eV": {"zero-point": -0.19, "spin–orbit": 0.0}, "dissociation_energy_of_ZnHEt⁺_into_these_in_ωB97M-V_eV": 1.89}, {"dissociative ionisation": "e⁻ + ZnHEt → ZnH + C2H5⁺ + 2 e⁻", "eV": {"ωB97M-V": 10.85, "PBE0-D3(BJ)": 10.88, "r²SCAN-D4": 10.9, "B2GP-PLYP-D3(BJ)": 10.9, "CCSD(T)": 11.1}, "agreement": "They agree on its sign, and span 0.25 eV (2% of ωB97M-V's).", "of_which_eV": {"zero-point": -0.17, "spin–orbit": 0.0}, "dissociation_energy_of_ZnHEt⁺_into_these_in_ωB97M-V_eV": 2.07}, {"dissociative attachment": "e⁻ + ZnHEt → ZnH⁻ + C2H5", "eV": {"ωB97M-V": 2.03, "PBE0-D3(BJ)": 1.95, "r²SCAN-D4": 1.87, "B2GP-PLYP-D3(BJ)": 2.09, "CCSD(T)": 2.15}, "agreement": "They agree on its sign, and span 0.28 eV (14% of ωB97M-V's).", "of_which_eV": {"zero-point": -0.25, "spin–orbit": 0.0}}, {"dissociative attachment": "e⁻ + ZnHEt → ZnH + C2H5⁻", "eV": {"ωB97M-V": 3.1, "PBE0-D3(BJ)": 3.1, "r²SCAN-D4": 3.05, "B2GP-PLYP-D3(BJ)": 3.15, "CCSD(T)": 3.23}, "agreement": "They agree on its sign, and span 0.18 eV (6% of ωB97M-V's).", "of_which_eV": {"zero-point": -0.25, "spin–orbit": 0.0}}, {"ion pair": "e⁻ + ZnHEt → ZnH⁻ + C2H5⁺ + e⁻", "eV": {"ωB97M-V": 10.03, "PBE0-D3(BJ)": 10.11, "r²SCAN-D4": 10.16, "B2GP-PLYP-D3(BJ)": 10.18, "CCSD(T)": 10.24}, "agreement": "They agree on its sign, and span 0.21 eV (2% of ωB97M-V's).", "of_which_eV": {"zero-point": -0.21, "spin–orbit": 0.0}}]}], "notes": ["In ωB97M-V the lowest dissociative ionisation here is e⁻ + ZnHEt → ZnEt⁺ + H + 2 e⁻, at 10.32 eV. It's the lowest in the other methods too.", "In ωB97M-V the lowest dissociative attachment here is e⁻ + ZnHEt → ZnH⁻ + C2H5, at 2.03 eV. It's the lowest in the other methods too."]}, "structures": [{"species": "ZnHEt", "spin": "singlet", "in_ωB97X-D3(BJ)": {"parts": [{"part": "Zn", "count": 1, "Hirshfeld_charge_e": 0.42}, {"part": "H", "count": 1, "distances_Å": {"Zn–H": 1.544}, "Hirshfeld_charge_e": -0.18}, {"part": "Et", "count": 1, "distances_Å": {"Zn–C": 1.952}, "Hirshfeld_charge_e": -0.24}], "angles_degrees": {"C–Zn–H": [180]}, "zero_point_energy_eV": 1.931, "atoms_Å": "Zn 0.000 0.000 0.000; H -0.450 -0.560 -1.367; C 0.530 -0.325 2.878; C 0.567 0.699 1.732; H -0.478 -0.720 3.036; H 1.181 -1.181 2.678; H 0.856 0.113 3.828; H 1.581 1.102 1.629; H -0.065 1.558 1.984"}}, {"species": "ZnHEt⁺", "spin": "doublet", "⟨S²⟩_in_ωB97M-V": 0.76, "starts_relaxed": {"by the learned potential": 18, "by DFT": 2}, "in_ωB97X-D3(BJ)": {"parts": [{"part": "Zn", "count": 1, "Hirshfeld_charge_e": 0.66, "Hirshfeld_spin": 0.16}, {"part": "H", "count": 1, "distances_Å": {"Zn–H": 1.526}, "Hirshfeld_charge_e": -0.04, "Hirshfeld_spin": 0.11}, {"part": "Et", "count": 1, "distances_Å": {"Zn–C": 2.163}, "Hirshfeld_charge_e": 0.38, "Hirshfeld_spin": 0.73}], "angles_degrees": {"C–Zn–H": [179]}, "zero_point_energy_eV": 1.846, "atoms_Å": "Zn 0.000 0.000 0.000; H -0.451 -0.591 -1.332; C 0.525 -0.330 2.854; C 0.632 0.802 1.907; H -0.496 -0.686 3.003; H 1.206 -1.155 2.636; H 0.848 0.072 3.835; H 1.623 1.114 1.566; H -0.121 1.594 1.943"}}], "run_times": ["ωB97X-D3(BJ) relaxations of a neutral species, with its vibrations, and its single points in four functionals and with spin–orbit coupling, and its ions at that structure, its Hartree–Fock orbitals and its dipole in small fields, in PySCF, 5 runs (1 to 9 atoms): 6 to 443 s each on 4 vCPUs (AMD EPYC).", "CCSD(T) in a quadruple-zeta basis, in PySCF, 9 runs (8 to 9 atoms): 55 to 563 s each on 16 vCPUs (AMD EPYC, Intel Xeon).", "search over the ions' shapes, conformers and spins, with the learned potential OrbMol-v2, 3 runs (7 to 9 atoms): 18 to 40 s each on 4 vCPUs (AMD EPYC).", "ωB97X-D3(BJ) relaxations of a cation, with its vibrations, and its single points in four functionals and with spin–orbit coupling, in PySCF, 5 runs (1 to 9 atoms): 4 to 367 s each on 4 vCPUs (AMD EPYC).", "ωB97X-D3(BJ) relaxations of an anion, in PySCF (9 atoms): 190 s on 4 vCPUs (AMD EPYC).", "ωB97X-D3(BJ) relaxations of an anion, with its vibrations, and its single points in four functionals and with spin–orbit coupling, in PySCF, 4 runs (1 to 8 atoms): 4 to 259 s each on 4 vCPUs (AMD EPYC, Intel Xeon).", "CCSD(T) in a quadruple-zeta basis, in PySCF, 6 runs (1 to 7 atoms): 4 to 39 s each on 4 vCPUs (AMD EPYC).", "CCSD(T) in a quadruple-zeta basis, in PySCF, 3 runs (2 atoms): 9 to 36 s each on 8 vCPUs (AMD EPYC)."]}